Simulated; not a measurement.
{"series": "A free film of polar orthorhombic (Pca2₁) HfO2 with (100) faces, 6 layers of cations thick, at its crystal's own lattice, with n × (H2O taken up) on each face of the cell", "what_changes": "the number n", "about": "These values are gathered from the members' own records, and the series may have further members that aren't given here. A pair of members is compared in the methods that have both. The methods disagree on it if two put it in opposite orders, each by more than any stated margin, and it's otherwise too close to tell if one is within that margin. Signs are counted likewise. A percentage is null where the mean size is within the margin. Agreement between methods doesn't show that they're right.", "quantities": [{"quantity": "the mean surface energy of its two faces, against free H2O at 0 K, in J/m²", "methods_and_checks": ["Single points, in VASP unless another code is named, on r²SCAN+rVV10 structures that the learned potential PET-MAD searched, at 0 K with static nuclei. One-shot HSE06 is HSE06's energy and levels on r²SCAN+rVV10's orbitals, without self-consistency. r²SCAN+rVV10's adsorption energies of water, with no vibrations, against 10 heats measured on oxides' powders: 39% off on average (our mark is 25%), and 10 are too large in size; the changes between them are 59% off (mark 50%), and 26 of 33 go the right way. This missed our marks. r²SCAN+rVV10's adsorption energies of water and ammonia, with no vibrations, against 6 from thermal desorption off single faces of TiO2 and MgO: 24% off on average (our mark is 25%), and 5 are too large in size; the changes between them are 40% off (mark 50%), and 6 of 6 go the right way. This met our marks. r²SCAN+rVV10's surface energies with water, against 7 measured on powders: 62% off on average (our mark is 25%), and 0 are too large in size; the changes between them are 92% off (mark 50%), and 13 of 17 go the right way. This missed our marks. A search with twice the effort, from another seed, found a lower form, by over 0.02 J/m², in 3 of 34 films with an ending or moved ions that keep their phase. The largest gain was 0.09 J/m², or 8% of their mean surface energy. The records give the forms so found, but a film with no such start may have missed as much."], "members": [{"member": "n = 1", "note": "The bare film that its change counts from is only metastable, 0.06 J/m² over one that has left the phase, in r²SCAN+rVV10.", "r²SCAN+rVV10": 0.597, "r²SCAN": 0.44, "PBEsol": 0.376, "LDA": 0.312, "one-shot HSE06": 0.423, "HSE06": 0.418}, {"member": "n = 2", "note": "The bare film that its change counts from is only metastable, 0.06 J/m² over one that has left the phase, in r²SCAN+rVV10.", "r²SCAN+rVV10": -0.05, "r²SCAN": -0.1, "PBEsol": -0.175, "LDA": -0.482, "one-shot HSE06": 0.026, "HSE06": 0.02}, {"member": "n = 3", "note": "The bare film that its change counts from is only metastable, 0.06 J/m² over one that has left the phase, in r²SCAN+rVV10. Some of its molecules are on no cation, and its levels depend on how those are turned, so they aren't compared.", "r²SCAN+rVV10": -0.57, "r²SCAN": -0.54, "PBEsol": -0.589, "LDA": -1.097, "one-shot HSE06": -0.325, "HSE06": -0.335}, {"member": "n = 4", "note": "The bare film that its change counts from is only metastable, 0.06 J/m² over one that has left the phase, in r²SCAN+rVV10. Some of its molecules are on no cation, and its levels depend on how those are turned, so they aren't compared.", "r²SCAN+rVV10": -1.105, "r²SCAN": -1.003, "PBEsol": -1.091, "LDA": -1.805, "one-shot HSE06": -0.719, "HSE06": -0.733}], "agreement": {"margin": 0.02, "all methods": {"on_each_member's_sign": {"agree": 3, "disagree": 1}, "on_each_pair's_order": {"agree": 6, "disagree": 0}}, "r²SCAN against r²SCAN+rVV10": {"on_each_member's_sign": {"agree": 4, "disagree": 0}, "on_each_pair's_order": {"agree": 6, "disagree": 0}, "mean_difference": -0.0187, "mean_absolute_difference_as_percent_of_the_mean_size": 14.6, "mean_absolute_difference_in_changes_between_members_as_percent_of_their_mean_size": 15.2}, "PBEsol against r²SCAN+rVV10": {"on_each_member's_sign": {"agree": 4, "disagree": 0}, "on_each_pair's_order": {"agree": 6, "disagree": 0}, "mean_difference": -0.0877, "mean_absolute_difference_as_percent_of_the_mean_size": 16.3, "mean_absolute_difference_in_changes_between_members_as_percent_of_their_mean_size": 14.4}, "LDA against r²SCAN+rVV10": {"on_each_member's_sign": {"agree": 4, "disagree": 0}, "on_each_pair's_order": {"agree": 6, "disagree": 0}, "mean_difference": -0.486, "mean_absolute_difference_as_percent_of_the_mean_size": 83.7, "mean_absolute_difference_in_changes_between_members_as_percent_of_their_mean_size": 23.8}, "one-shot HSE06 against r²SCAN+rVV10": {"on_each_member's_sign": {"agree": 3, "disagree": 1}, "on_each_pair's_order": {"agree": 6, "disagree": 0}, "mean_difference": 0.133, "mean_absolute_difference_as_percent_of_the_mean_size": 37.9, "mean_absolute_difference_in_changes_between_members_as_percent_of_their_mean_size": 32.9}, "HSE06 against r²SCAN+rVV10": {"on_each_member's_sign": {"agree": 3, "disagree": 0, "too_close_to_tell": 1}, "on_each_pair's_order": {"agree": 6, "disagree": 0}, "mean_difference": 0.124, "mean_absolute_difference_as_percent_of_the_mean_size": 36.9, "mean_absolute_difference_in_changes_between_members_as_percent_of_their_mean_size": 32.3}}}, {"quantity": "the film's energy over the compound's usual crystal, against free H2O at 0 K, in meV per cation", "methods_and_checks": ["Single points, in VASP unless another code is named, on r²SCAN+rVV10 structures that the learned potential PET-MAD searched, at 0 K with static nuclei. One-shot HSE06 is HSE06's energy and levels on r²SCAN+rVV10's orbitals, without self-consistency. r²SCAN+rVV10's adsorption energies of water, with no vibrations, against 10 heats measured on oxides' powders: 39% off on average (our mark is 25%), and 10 are too large in size; the changes between them are 59% off (mark 50%), and 26 of 33 go the right way. This missed our marks. r²SCAN+rVV10's adsorption energies of water and ammonia, with no vibrations, against 6 from thermal desorption off single faces of TiO2 and MgO: 24% off on average (our mark is 25%), and 5 are too large in size; the changes between them are 40% off (mark 50%), and 6 of 6 go the right way. This met our marks. r²SCAN+rVV10's surface energies with water, against 7 measured on powders: 62% off on average (our mark is 25%), and 0 are too large in size; the changes between them are 92% off (mark 50%), and 13 of 17 go the right way. This missed our marks. A search with twice the effort, from another seed, found a lower form, by over 0.02 J/m², in 3 of 34 films with an ending or moved ions that keep their phase. The largest gain was 0.09 J/m², or 8% of their mean surface energy. The records give the forms so found, but a film with no such start may have missed as much."], "members": [{"member": "n = 1", "note": "The bare film that its change counts from is only metastable, 0.06 J/m² over one that has left the phase, in r²SCAN+rVV10.", "r²SCAN+rVV10": 201.7, "r²SCAN": 177.3, "PBEsol": 158.7, "LDA": 130.5, "one-shot HSE06": 183.0, "HSE06": 182.2}, {"member": "n = 2", "note": "The bare film that its change counts from is only metastable, 0.06 J/m² over one that has left the phase, in r²SCAN+rVV10.", "r²SCAN+rVV10": 31.6, "r²SCAN": 35.4, "PBEsol": 14.0, "LDA": -78.1, "one-shot HSE06": 78.6, "HSE06": 77.6}, {"member": "n = 3", "note": "The bare film that its change counts from is only metastable, 0.06 J/m² over one that has left the phase, in r²SCAN+rVV10. Some of its molecules are on no cation, and its levels depend on how those are turned, so they aren't compared.", "r²SCAN+rVV10": -105.1, "r²SCAN": -80.1, "PBEsol": -94.9, "LDA": -239.8, "one-shot HSE06": -13.7, "HSE06": -15.5}, {"member": "n = 4", "note": "The bare film that its change counts from is only metastable, 0.06 J/m² over one that has left the phase, in r²SCAN+rVV10. Some of its molecules are on no cation, and its levels depend on how those are turned, so they aren't compared.", "r²SCAN+rVV10": -245.7, "r²SCAN": -202.0, "PBEsol": -226.7, "LDA": -425.8, "one-shot HSE06": -117.2, "HSE06": -120.2}], "agreement": {"margin": 3.0, "all methods": {"on_each_member's_sign": {"agree": 3, "disagree": 1}, "on_each_pair's_order": {"agree": 6, "disagree": 0}}, "r²SCAN against r²SCAN+rVV10": {"on_each_member's_sign": {"agree": 4, "disagree": 0}, "on_each_pair's_order": {"agree": 6, "disagree": 0}, "mean_difference": 12.0, "mean_absolute_difference_as_percent_of_the_mean_size": 16.6, "mean_absolute_difference_in_changes_between_members_as_percent_of_their_mean_size": 15.2}, "PBEsol against r²SCAN+rVV10": {"on_each_member's_sign": {"agree": 4, "disagree": 0}, "on_each_pair's_order": {"agree": 6, "disagree": 0}, "mean_difference": -7.85, "mean_absolute_difference_as_percent_of_the_mean_size": 15.4, "mean_absolute_difference_in_changes_between_members_as_percent_of_their_mean_size": 14.5}, "LDA against r²SCAN+rVV10": {"on_each_member's_sign": {"agree": 3, "disagree": 1}, "on_each_pair's_order": {"agree": 6, "disagree": 0}, "mean_difference": -124.0, "mean_absolute_difference_as_percent_of_the_mean_size": 84.9, "mean_absolute_difference_in_changes_between_members_as_percent_of_their_mean_size": 23.8}, "one-shot HSE06 against r²SCAN+rVV10": {"on_each_member's_sign": {"agree": 4, "disagree": 0}, "on_each_pair's_order": {"agree": 6, "disagree": 0}, "mean_difference": 62.0, "mean_absolute_difference_as_percent_of_the_mean_size": 48.9, "mean_absolute_difference_in_changes_between_members_as_percent_of_their_mean_size": 32.9}, "HSE06 against r²SCAN+rVV10": {"on_each_member's_sign": {"agree": 4, "disagree": 0}, "on_each_pair's_order": {"agree": 6, "disagree": 0}, "mean_difference": 60.4, "mean_absolute_difference_as_percent_of_the_mean_size": 48.0, "mean_absolute_difference_in_changes_between_members_as_percent_of_their_mean_size": 32.4}}}, {"quantity": "the film's gap, in eV", "methods_and_checks": ["Single points, in VASP unless another code is named, on r²SCAN+rVV10 structures that the learned potential PET-MAD searched, at 0 K with static nuclei. One-shot HSE06 is HSE06's energy and levels on r²SCAN+rVV10's orbitals, without self-consistency. The crystals' ionisation energies in HSE06, one-shot or self-consistent, against 9 from photoemission on oxides and GaN: 7% off on average (our mark is 10%), and 3 are too large in size; the changes between them are 71% off (mark 50%), and 24 of 27 go the right way. This missed our marks. A search with twice the effort, from another seed, found a lower form, by over 0.02 J/m², in 3 of 34 films with an ending or moved ions that keep their phase. The largest gain was 0.09 J/m², or 8% of their mean surface energy. The records give the forms so found, but a film with no such start may have missed as much. With hydrogen on the faces, the levels depend on which of several nearly tied arrangements is lowest. In 33 of our first 94 watered films with several forms, those within 0.1 eV of each other differed by over 0.5 eV in the vacuum's step, and by up to 1.9 eV, or 30% of an ionisation energy. One-shot gaps are wider than self-consistent ones by 10% in TiO2, 32% in CeO2, and within 5% of them in our other compounds that had both."], "members": [{"member": "n = 1", "note": "The bare film that its change counts from is only metastable, 0.06 J/m² over one that has left the phase, in r²SCAN+rVV10.", "r²SCAN+rVV10": 4.89, "one-shot HSE06": 6.17, "HSE06": 6.05}, {"member": "n = 2", "note": "The bare film that its change counts from is only metastable, 0.06 J/m² over one that has left the phase, in r²SCAN+rVV10.", "r²SCAN+rVV10": 5.09, "one-shot HSE06": 6.33, "HSE06": 6.25}, {"member": "n = 3", "note": "The bare film that its change counts from is only metastable, 0.06 J/m² over one that has left the phase, in r²SCAN+rVV10. Some of its molecules are on no cation, and its levels depend on how those are turned, so they aren't compared."}, {"member": "n = 4", "note": "The bare film that its change counts from is only metastable, 0.06 J/m² over one that has left the phase, in r²SCAN+rVV10. Some of its molecules are on no cation, and its levels depend on how those are turned, so they aren't compared."}], "agreement": {"margin": 0.05, "all methods": {"on_each_member's_sign": {"agree": 2, "disagree": 0}, "on_each_pair's_order": {"agree": 1, "disagree": 0}}, "one-shot HSE06 against r²SCAN+rVV10": {"on_each_member's_sign": {"agree": 2, "disagree": 0}, "on_each_pair's_order": {"agree": 1, "disagree": 0}, "mean_difference": 1.26, "mean_absolute_difference_as_percent_of_the_mean_size": 25.3, "mean_absolute_difference_in_changes_between_members_as_percent_of_their_mean_size": 20.0}, "HSE06 against r²SCAN+rVV10": {"on_each_member's_sign": {"agree": 2, "disagree": 0}, "on_each_pair's_order": {"agree": 1, "disagree": 0}, "mean_difference": 1.16, "mean_absolute_difference_as_percent_of_the_mean_size": 23.2, "mean_absolute_difference_in_changes_between_members_as_percent_of_their_mean_size": 0.0}}}, {"quantity": "the crystal's ionisation energy through the film's faces, as their mean, in eV", "methods_and_checks": ["Single points, in VASP unless another code is named, on r²SCAN+rVV10 structures that the learned potential PET-MAD searched, at 0 K with static nuclei. One-shot HSE06 is HSE06's energy and levels on r²SCAN+rVV10's orbitals, without self-consistency. The crystals' ionisation energies in HSE06, one-shot or self-consistent, against 9 from photoemission on oxides and GaN: 7% off on average (our mark is 10%), and 3 are too large in size; the changes between them are 71% off (mark 50%), and 24 of 27 go the right way. This missed our marks. A search with twice the effort, from another seed, found a lower form, by over 0.02 J/m², in 3 of 34 films with an ending or moved ions that keep their phase. The largest gain was 0.09 J/m², or 8% of their mean surface energy. The records give the forms so found, but a film with no such start may have missed as much. With hydrogen on the faces, the levels depend on which of several nearly tied arrangements is lowest. In 33 of our first 94 watered films with several forms, those within 0.1 eV of each other differed by over 0.5 eV in the vacuum's step, and by up to 1.9 eV, or 30% of an ionisation energy. One-shot gaps are wider than self-consistent ones by 10% in TiO2, 32% in CeO2, and within 5% of them in our other compounds that had both."], "members": [{"member": "n = 1", "note": "The bare film that its change counts from is only metastable, 0.06 J/m² over one that has left the phase, in r²SCAN+rVV10.", "r²SCAN+rVV10": 7.23, "one-shot HSE06": 7.98, "HSE06": 7.98}, {"member": "n = 2", "note": "The bare film that its change counts from is only metastable, 0.06 J/m² over one that has left the phase, in r²SCAN+rVV10.", "r²SCAN+rVV10": 6.23, "one-shot HSE06": 6.99, "HSE06": 6.97}, {"member": "n = 3", "note": "The bare film that its change counts from is only metastable, 0.06 J/m² over one that has left the phase, in r²SCAN+rVV10. Some of its molecules are on no cation, and its levels depend on how those are turned, so they aren't compared."}, {"member": "n = 4", "note": "The bare film that its change counts from is only metastable, 0.06 J/m² over one that has left the phase, in r²SCAN+rVV10. Some of its molecules are on no cation, and its levels depend on how those are turned, so they aren't compared."}], "agreement": {"margin": 0.05, "all methods": {"on_each_member's_sign": {"agree": 2, "disagree": 0}, "on_each_pair's_order": {"agree": 1, "disagree": 0}}, "one-shot HSE06 against r²SCAN+rVV10": {"on_each_member's_sign": {"agree": 2, "disagree": 0}, "on_each_pair's_order": {"agree": 1, "disagree": 0}, "mean_difference": 0.755, "mean_absolute_difference_as_percent_of_the_mean_size": 11.2, "mean_absolute_difference_in_changes_between_members_as_percent_of_their_mean_size": 1.0}, "HSE06 against r²SCAN+rVV10": {"on_each_member's_sign": {"agree": 2, "disagree": 0}, "on_each_pair's_order": {"agree": 1, "disagree": 0}, "mean_difference": 0.745, "mean_absolute_difference_as_percent_of_the_mean_size": 11.1, "mean_absolute_difference_in_changes_between_members_as_percent_of_their_mean_size": 1.0}}}, {"quantity": "the energy of the change from the bare film, against free H2O at 0 K, in eV for each (H2O taken up)", "methods_and_checks": ["Single points, in VASP unless another code is named, on r²SCAN+rVV10 structures that the learned potential PET-MAD searched, at 0 K with static nuclei. One-shot HSE06 is HSE06's energy and levels on r²SCAN+rVV10's orbitals, without self-consistency. r²SCAN+rVV10's adsorption energies of water, with no vibrations, against 10 heats measured on oxides' powders: 39% off on average (our mark is 25%), and 10 are too large in size; the changes between them are 59% off (mark 50%), and 26 of 33 go the right way. This missed our marks. r²SCAN+rVV10's adsorption energies of water and ammonia, with no vibrations, against 6 from thermal desorption off single faces of TiO2 and MgO: 24% off on average (our mark is 25%), and 5 are too large in size; the changes between them are 40% off (mark 50%), and 6 of 6 go the right way. This met our marks. r²SCAN+rVV10's surface energies with water, against 7 measured on powders: 62% off on average (our mark is 25%), and 0 are too large in size; the changes between them are 92% off (mark 50%), and 13 of 17 go the right way. This missed our marks. A search with twice the effort, from another seed, found a lower form, by over 0.02 J/m², in 3 of 34 films with an ending or moved ions that keep their phase. The largest gain was 0.09 J/m², or 8% of their mean surface energy. The records give the forms so found, but a film with no such start may have missed as much."], "members": [{"member": "n = 1", "note": "The bare film that its change counts from is only metastable, 0.06 J/m² over one that has left the phase, in r²SCAN+rVV10.", "r²SCAN+rVV10": -2.191, "r²SCAN": -1.99, "PBEsol": -1.983, "LDA": -2.524, "one-shot HSE06": -1.748, "HSE06": -1.746}, {"member": "n = 2", "note": "The bare film that its change counts from is only metastable, 0.06 J/m² over one that has left the phase, in r²SCAN+rVV10.", "r²SCAN+rVV10": -1.606, "r²SCAN": -1.421, "PBEsol": -1.426, "LDA": -1.888, "one-shot HSE06": -1.187, "HSE06": -1.187}, {"member": "n = 3", "note": "The bare film that its change counts from is only metastable, 0.06 J/m² over one that has left the phase, in r²SCAN+rVV10. Some of its molecules are on no cation, and its levels depend on how those are turned, so they aren't compared.", "r²SCAN+rVV10": -1.344, "r²SCAN": -1.178, "PBEsol": -1.168, "LDA": -1.582, "one-shot HSE06": -0.976, "HSE06": -0.977}, {"member": "n = 4", "note": "The bare film that its change counts from is only metastable, 0.06 J/m² over one that has left the phase, in r²SCAN+rVV10. Some of its molecules are on no cation, and its levels depend on how those are turned, so they aren't compared.", "r²SCAN+rVV10": -1.219, "r²SCAN": -1.066, "PBEsol": -1.074, "LDA": -1.465, "one-shot HSE06": -0.887, "HSE06": -0.89}], "agreement": {"margin": 0.03, "all methods": {"on_each_member's_sign": {"agree": 4, "disagree": 0}, "on_each_pair's_order": {"agree": 6, "disagree": 0}}, "r²SCAN against r²SCAN+rVV10": {"on_each_member's_sign": {"agree": 4, "disagree": 0}, "on_each_pair's_order": {"agree": 6, "disagree": 0}, "mean_difference": 0.176, "mean_absolute_difference_as_percent_of_the_mean_size": 11.1, "mean_absolute_difference_in_changes_between_members_as_percent_of_their_mean_size": 5.1}, "PBEsol against r²SCAN+rVV10": {"on_each_member's_sign": {"agree": 4, "disagree": 0}, "on_each_pair's_order": {"agree": 6, "disagree": 0}, "mean_difference": 0.177, "mean_absolute_difference_as_percent_of_the_mean_size": 11.1, "mean_absolute_difference_in_changes_between_members_as_percent_of_their_mean_size": 6.1}, "LDA against r²SCAN+rVV10": {"on_each_member's_sign": {"agree": 4, "disagree": 0}, "on_each_pair's_order": {"agree": 6, "disagree": 0}, "mean_difference": -0.275, "mean_absolute_difference_as_percent_of_the_mean_size": 17.3, "mean_absolute_difference_in_changes_between_members_as_percent_of_their_mean_size": 10.1}, "one-shot HSE06 against r²SCAN+rVV10": {"on_each_member's_sign": {"agree": 4, "disagree": 0}, "on_each_pair's_order": {"agree": 6, "disagree": 0}, "mean_difference": 0.391, "mean_absolute_difference_as_percent_of_the_mean_size": 24.6, "mean_absolute_difference_in_changes_between_members_as_percent_of_their_mean_size": 12.1}, "HSE06 against r²SCAN+rVV10": {"on_each_member's_sign": {"agree": 4, "disagree": 0}, "on_each_pair's_order": {"agree": 6, "disagree": 0}, "mean_difference": 0.39, "mean_absolute_difference_as_percent_of_the_mean_size": 24.5, "mean_absolute_difference_in_changes_between_members_as_percent_of_their_mean_size": 12.6}}}, {"quantity": "the mean surface stress, in N/m", "methods_and_checks": ["Single points, in VASP unless another code is named, on r²SCAN+rVV10 structures that the learned potential PET-MAD searched, at 0 K with static nuclei. One-shot HSE06 is HSE06's energy and levels on r²SCAN+rVV10's orbitals, without self-consistency. It hasn't been checked against measurements. A search with twice the effort, from another seed, found a lower form, by over 0.02 J/m², in 3 of 34 films with an ending or moved ions that keep their phase. The largest gain was 0.09 J/m², or 8% of their mean surface energy. The records give the forms so found, but a film with no such start may have missed as much."], "members": [{"member": "n = 1", "note": "The bare film that its change counts from is only metastable, 0.06 J/m² over one that has left the phase, in r²SCAN+rVV10.", "r²SCAN+rVV10": -0.81}, {"member": "n = 2", "note": "The bare film that its change counts from is only metastable, 0.06 J/m² over one that has left the phase, in r²SCAN+rVV10.", "r²SCAN+rVV10": -0.42}, {"member": "n = 3", "note": "The bare film that its change counts from is only metastable, 0.06 J/m² over one that has left the phase, in r²SCAN+rVV10. Some of its molecules are on no cation, and its levels depend on how those are turned, so they aren't compared.", "r²SCAN+rVV10": -1.1}, {"member": "n = 4", "note": "The bare film that its change counts from is only metastable, 0.06 J/m² over one that has left the phase, in r²SCAN+rVV10. Some of its molecules are on no cation, and its levels depend on how those are turned, so they aren't compared.", "r²SCAN+rVV10": -1.11}]}, {"quantity": "the polar shift in the film's middle, as a percentage of the crystal's", "methods_and_checks": ["Single points, in VASP unless another code is named, on r²SCAN+rVV10 structures that the learned potential PET-MAD searched, at 0 K with static nuclei. One-shot HSE06 is HSE06's energy and levels on r²SCAN+rVV10's orbitals, without self-consistency. It hasn't been checked against measurements. A search with twice the effort, from another seed, found a lower form, by over 0.02 J/m², in 3 of 34 films with an ending or moved ions that keep their phase. The largest gain was 0.09 J/m², or 8% of their mean surface energy. The records give the forms so found, but a film with no such start may have missed as much. With hydrogen on the faces, the levels depend on which of several nearly tied arrangements is lowest. In 33 of our first 94 watered films with several forms, those within 0.1 eV of each other differed by over 0.5 eV in the vacuum's step, and by up to 1.9 eV, or 30% of an ionisation energy."], "members": [{"member": "n = 1", "note": "The bare film that its change counts from is only metastable, 0.06 J/m² over one that has left the phase, in r²SCAN+rVV10.", "r²SCAN+rVV10": 97.0}, {"member": "n = 2", "note": "The bare film that its change counts from is only metastable, 0.06 J/m² over one that has left the phase, in r²SCAN+rVV10.", "r²SCAN+rVV10": 98.0}, {"member": "n = 3", "note": "The bare film that its change counts from is only metastable, 0.06 J/m² over one that has left the phase, in r²SCAN+rVV10. Some of its molecules are on no cation, and its levels depend on how those are turned, so they aren't compared.", "r²SCAN+rVV10": 101.0}, {"member": "n = 4", "note": "The bare film that its change counts from is only metastable, 0.06 J/m² over one that has left the phase, in r²SCAN+rVV10. Some of its molecules are on no cation, and its levels depend on how those are turned, so they aren't compared.", "r²SCAN+rVV10": 101.0}]}]}